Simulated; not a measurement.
{"formula": "MnTa2O6", "space_group": "P4_2/mnm", "property": "infrared spectrum", "method": {"name": "r²SCAN+U (U = 1.7 eV on Mn), from the harmonic vibrations at Γ and the Born charges, with those charges from Berry phases, and with the electronic permittivity in HSE06", "program": "dft", "known_error": "In our tests of r²SCAN on 200 measured infrared and Raman lines of 41 crystals, half of the frequencies were within 1.6% and nine in ten within 7%, soft ones worst, but no intensity was compared with a measurement; none of those tests was on a magnet."}, "notes": ["In our tests HSE06's electronic permittivity was 5% below the measured one in MnO, and 7 to 25% below PBEsol+U's in four oxides.", "By symmetry, the optical modes are 4A1g + 2B1g + 4B2g + 6Eg, seen in Raman spectra alone; 4A2u + 8Eu, seen in infrared spectra alone; and A1u + 2A2g + 5B1u + B2u, seen in neither.", "Only a few kinds of bond are examined in naming a mode's motion, so it may also stretch others.", "The magnetic order has less symmetry than the atoms, and the modes are averaged over its domains, so any splitting that it causes is left out.", "The lines are at their harmonic, transverse frequencies. Stability away from Γ wasn't calculated. Intensities are areas, averaged over directions and for a mole of the formula as it's written. A relative one has the largest as 100, and is null where symmetry forbids the line. Brackets give the direction of the field that is absorbed. Only the main shares of the kinetic energy are given.", "The values leave out spin–orbit coupling.", "The remaining notes are on the crystal's structure and ground state.", "In our tests on oxides of divalent Mn or Ni, the gap in r²SCAN with a U was mostly too narrow, by up to 1.8 eV.", "r²SCAN+U can choose the wrong magnetic order, or give one to a crystal that really has none."], "caution": "Some of these results are doubtful; see the notes after them.", "structure": {"cell": {"a": 4.78, "c": 9.316}, "sites": [["Mn", "2a", 0, 0, 0], ["Ta", "4e", 0, 0, 0.3324], ["O", "4f", 0.315, 0.315, 0], ["O", "8j", 0.2929, 0.2929, 0.3182]], "relaxed_in": "r²SCAN+U (U = 1.7 eV on Mn)", "starting_structure": "a guess, made by putting other elements into another crystal's structure, and relaxing or resizing it with learned potentials"}, "values": {"infrared_active_lines": 12, "strongest_line_cm-1": 206, "its_intensity_km_per_mol": 3873, "total_intensity_km_per_mol": 14116, "highest_polar_longitudinal_frequency_cm-1": 876, "lines": [{"frequency_cm-1": 37, "symmetry": "Eg", "relative_intensity": null, "raman_active": true, "kinetic_energy": "Ta 99%"}, {"frequency_cm-1": 110, "symmetry": "Eu (⊥ c)", "relative_intensity": 0, "raman_active": false, "kinetic_energy": "Mn 69%, Ta 28%"}, {"frequency_cm-1": 113, "symmetry": "B1u", "relative_intensity": null, "raman_active": false, "kinetic_energy": "Ta 74%, Mn 22%"}, {"frequency_cm-1": 128, "symmetry": "B1g", "relative_intensity": null, "raman_active": true, "kinetic_energy": "O 100%"}, {"frequency_cm-1": 172, "symmetry": "Eg", "relative_intensity": null, "raman_active": true, "kinetic_energy": "Ta 55%, O 45%"}, {"frequency_cm-1": 185, "symmetry": "A1u", "relative_intensity": null, "raman_active": false, "kinetic_energy": "O 100%"}, {"frequency_cm-1": 187, "symmetry": "Eu (⊥ c)", "relative_intensity": 17, "raman_active": false, "kinetic_energy": "Mn 68%, O 17%, Ta 15%"}, {"frequency_cm-1": 205, "symmetry": "B2g", "relative_intensity": null, "raman_active": true, "kinetic_energy": "Ta 85%"}, {"frequency_cm-1": 206, "symmetry": "Eu (⊥ c)", "relative_intensity": 100, "raman_active": false, "kinetic_energy": "O 70%, Ta 25%"}, {"frequency_cm-1": 212, "symmetry": "A2g", "relative_intensity": null, "raman_active": false, "kinetic_energy": "O 100%"}, {"frequency_cm-1": 230, "symmetry": "Eg", "relative_intensity": null, "raman_active": true, "kinetic_energy": "O 60%, Ta 40%"}, {"frequency_cm-1": 237, "symmetry": "A1g", "relative_intensity": null, "raman_active": true, "kinetic_energy": "Ta 98%"}, {"frequency_cm-1": 241, "symmetry": "A2u (∥ c)", "relative_intensity": 7, "raman_active": false, "kinetic_energy": "Mn 89%"}, {"frequency_cm-1": 245, "symmetry": "Eu (⊥ c)", "relative_intensity": 6, "raman_active": false, "kinetic_energy": "Ta 48%, Mn 46%"}, {"frequency_cm-1": 252, "symmetry": "B1u", "relative_intensity": null, "raman_active": false, "kinetic_energy": "Mn 75%, Ta 20%"}, {"frequency_cm-1": 276, "symmetry": "A2u (∥ c)", "relative_intensity": 97, "raman_active": false, "kinetic_energy": "O 77%, Ta 22%", "motion": "stretches Ta–O"}, {"frequency_cm-1": 291, "symmetry": "Eu (⊥ c)", "relative_intensity": 0, "raman_active": false, "kinetic_energy": "O 99%"}, {"frequency_cm-1": 296, "symmetry": "B1g", "relative_intensity": null, "raman_active": true, "kinetic_energy": "O 100%"}, {"frequency_cm-1": 390, "symmetry": "Eg", "relative_intensity": null, "raman_active": true, "kinetic_energy": "O 94%"}, {"frequency_cm-1": 400, "symmetry": "B1u", "relative_intensity": null, "raman_active": false, "kinetic_energy": "O 96%"}, {"frequency_cm-1": 413, "symmetry": "B2u", "relative_intensity": null, "raman_active": false, "kinetic_energy": "O 100%"}, {"frequency_cm-1": 414, "symmetry": "Eu (⊥ c)", "relative_intensity": 3, "raman_active": false, "kinetic_energy": "O 93%"}, {"frequency_cm-1": 433, "symmetry": "A2g", "relative_intensity": null, "raman_active": false, "kinetic_energy": "O 100%"}, {"frequency_cm-1": 444, "symmetry": "A1g", "relative_intensity": null, "raman_active": true, "kinetic_energy": "O 99%"}, {"frequency_cm-1": 446, "symmetry": "Eg", "relative_intensity": null, "raman_active": true, "kinetic_energy": "O 100%", "motion": "stretches Ta–O"}, {"frequency_cm-1": 500, "symmetry": "Eu (⊥ c)", "relative_intensity": 93, "raman_active": false, "kinetic_energy": "O 94%", "motion": "stretches Ta–O"}, {"frequency_cm-1": 506, "symmetry": "B2g", "relative_intensity": null, "raman_active": true, "kinetic_energy": "O 92%"}, {"frequency_cm-1": 533, "symmetry": "A2u (∥ c)", "relative_intensity": 11, "raman_active": false, "kinetic_energy": "O 100%", "motion": "stretches Ta–O"}, {"frequency_cm-1": 556, "symmetry": "Eu (⊥ c)", "relative_intensity": 27, "raman_active": false, "kinetic_energy": "O 99%", "motion": "stretches Ta–O"}, {"frequency_cm-1": 563, "symmetry": "Eg", "relative_intensity": null, "raman_active": true, "kinetic_energy": "O 100%", "motion": "stretches Ta–O"}, {"frequency_cm-1": 601, "symmetry": "B1u", "relative_intensity": null, "raman_active": false, "kinetic_energy": "O 100%", "motion": "stretches Ta–O"}, {"frequency_cm-1": 619, "symmetry": "A1g", "relative_intensity": null, "raman_active": true, "kinetic_energy": "O 100%", "motion": "stretches Ta–O"}, {"frequency_cm-1": 679, "symmetry": "B2g", "relative_intensity": null, "raman_active": true, "kinetic_energy": "O 95%", "motion": "stretches Ta–O"}, {"frequency_cm-1": 681, "symmetry": "A1g", "relative_intensity": null, "raman_active": true, "kinetic_energy": "O 99%", "motion": "stretches Ta–O"}, {"frequency_cm-1": 699, "symmetry": "B1u", "relative_intensity": null, "raman_active": false, "kinetic_energy": "O 94%", "motion": "stretches Ta–O"}, {"frequency_cm-1": 861, "symmetry": "A2u (∥ c)", "relative_intensity": 3, "raman_active": false, "kinetic_energy": "O 100%", "motion": "stretches Ta–O"}, {"frequency_cm-1": 882, "symmetry": "B2g", "relative_intensity": null, "raman_active": true, "kinetic_energy": "O 98%", "motion": "stretches Ta–O"}]}, "ground_state": {"method": "r²SCAN+U", "program": "dft", "energy_above_hull_meV_per_atom": 10, "magnetic_order": "antiferromagnetic"}, "notes_on_the_results": {"notes": ["The second strongest line, at 276 cm⁻¹, is 97% as strong as the strongest, so a small error could make them change places.", "The Born charges, as means over directions and each element's atoms, are 2.60 for Mn, 7.33 for Ta and −2.88 for O. A line's dipole needn't follow from the mean Born charges, since their principal values run from −5.52 to −1.24 for O.", "The remaining notes are on the crystal's structure and ground state.", "The crystal's relaxation began in space group P2_1/c with 18 atoms in the primitive cell, and ended within 0.03 Å of the higher symmetry of space group P4_2/mnm.", "The crystal lies 10 meV per atom above another structure of this formula, a measured one (COD 8103683) in space group Pbcn."]}, "run_times": {"this_property": ["r²SCAN+U finite-difference Γ-point phonons with their ground state (36 atoms, 32 k-points, spin-polarised): 14 min on 16 vCPUs (Intel Xeon).", "r²SCAN+U single point with Berry-phase polarisation, 31 runs (36 atoms, 72 k-points, spin-polarised): 41 s to 2.4 min each on 16 vCPUs, summing to 45 min.", "HSE06 single point (36 atoms, 12 k-points, spin-polarised): 98 s on 16 vCPUs (Intel Xeon).", "HSE06 DFPT permittivity and Born charges with their ground state (36 atoms, 12 k-points, further k-points of its own for the field's response, spin-polarised): 13 min on 32 vCPUs (Intel Xeon).", "Together these used 23 vCPU-hours."]}}